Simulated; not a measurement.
{"formula": "Hf2SnC", "space_group": "P6_3/mmc", "property": "Mössbauer parameters", "of": {"nucleus": "119Sn"}, "method": {"name": "r²SCAN", "program": "dft", "known_error": "In our tests its isomer shifts missed 27 measured ones by 0.12 mm/s on average, and its splittings were typically a quarter off, and too large for tin(II)."}, "notes": ["The parameters are for atoms at rest. The splitting has the sign of eQVzz, for the excited nucleus's tabulated quadrupole moment Q of −132 mb (Stone, IAEA, INDC(NDS)-0833, 2021).", "The isomer shift is against CaSnO₃ or SnO₂, from the density at the nucleus by a straight line that is fitted to measured shifts. How well it ranks similar crystals hasn't been tested.", "Spin–orbit coupling is left out, which can move the gradients at and beside Hf and Sn. In our tests it moved some heavy elements' by next to nothing, and Bi's in Bi₂Se₃ by over half."], "structure": {"cell": {"a": 3.329, "c": 14.431}, "sites": [["Hf", "4f", "1/3", "2/3", 0.585], ["Sn", "2c", "1/3", "2/3", 0.25], ["C", "2a", 0, 0, 0]], "relaxed_in": "r²SCAN", "starting_structure": "a calculated one from the Materials Project"}, "values": {"sites": {"Sn": {"isomer_shift_mm_per_s": 2.0, "quadrupole_splitting_mm_per_s": 2.36, "Vzz_1e21_V_per_m2": -28.4, "asymmetry": 0, "Vzz_axis": "along c"}}}, "ground_state": {"method": "r²SCAN", "program": "dft", "energy_above_hull_meV_per_atom": 0, "magnetic_order": "none"}, "notes_on_the_results": {"notes": ["By Löwdin's projections, Sn's valence shell holds 1.39 s and 2.84 p electrons, of which the p orbital along the axis of Vzz holds 1.20 electrons, and the two across it 0.82 each on average. These counts move charge from anions to cations, so they compare only between sites with like neighbours, and to about 0.03 electron. They can explain a change of tens of percent in a gradient, but no smaller one. In a few test crystals an s electron was worth about +3.6 mm/s of shift, and a p electron −0.4."]}, "run_times": {"this_property": ["r²SCAN single point with electric field gradients (8 atoms, 3,750 k-points): 17 s on 16 vCPUs (Intel Xeon).", "r²SCAN single point with electric field gradients (8 atoms, 1,805 k-points): 10 s on 4 vCPUs (AMD EPYC).", "r²SCAN single point (8 atoms, 900 k-points): 11 s on 4 vCPUs (AMD EPYC).", "Together these used 5.9 vCPU-minutes."]}}